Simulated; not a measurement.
{"formula": "Bi2Te2S", "space_group": "R-3m", "property": "barrier to an ion's migration", "of": {"ion": "Bi", "charge": 3, "mechanism": "interstitial", "path": "the easiest"}, "method": {"name": "r²SCAN+rVV10 in a supercell, on paths from nudged elastic bands in the learned potential PET-MAD", "program": "The DFT code, with UPET 0.3.1 and ASE 3.30 for the paths", "known_error": "For insulators' own interstitials we have compared only four barriers with measurements, and plain r²SCAN was 0.2 to 0.4 eV too low for F in three fluorites, and 0.06 for Ag in AgBr; the highest of those barriers is about 1.0 eV."}, "notes": ["The barrier is the least energy, above the lowest form of one isolated interstitial, at which the hops that were found join into an endless path. The energy to make the interstitial, its binding to other defects, and zero-point motion are left out.", "The potential's own values, the hops' lengths and the size corrections come from structures that the learned potential PET-MAD relaxed and DFT didn't. The potential was trained on r²SCAN, and has no notion of charge.", "Each energy has its own size correction, for the strain between the defect and its periodic copies, which the potential finds in a cell of 320 atoms.", "The search follows a limited number of forms and hops, and can miss a lower path.", "Fixed settings of the search for hops, unless a run says otherwise: BFGS relaxes the defect's forms to 0.015 eV/Å or for 150 steps, whichever comes first. A band starts with 5 to 9 images between its ends, and has springs of 1 eV/Å² and the improved tangent. FIRE moves it to 0.3 eV/Å or for 25 steps, and then, with its top image climbing and looser limits for the others, to 0.04 eV/Å or for 80 steps. A band that passes a resting place is split there. A top image that hasn't settled is then moved on its own, by BFGS. A hop is given up if its ends relax to other places, if over 0.12 eV/Å is left on its top image, or if an atom jumps over 2.2 Å between images. In a larger cell BFGS relaxes each form and saddle to 0.01 eV/Å or for 110 steps, with a saddle kept from moving along its band. Any band still running 120 minutes into the search is stopped, and so is any relaxation at 180 minutes.", "Fixed settings of DFT's correction of a hop: it takes up to 10 quasi-Newton steps, which start from the potential's force constants and move no atom over 0.2 Å. They end once the next is predicted to change the energy by under 0.02 eV, or 0.06 after the last that is allowed, and that change is added. A saddle whose first forces reach 0.15 eV/Å (rms) is also tested by a step off it, if any step is left.", "The values leave out spin–orbit coupling.", "The remaining notes are on the crystal's structure and ground state.", "The ground state's two gaps alone don't show whether spin–orbit coupling has inverted the bands.", "Without spin–orbit coupling, the gap in r²SCAN+rVV10 of a compound of Pb, Bi or Po can be far wider than the real one, as it is in PbTe and Bi₂Te₃.", "With spin–orbit coupling a gap in r²SCAN+rVV10 is usually too narrow, unless the bands are inverted, so it needn't be nearer the real one than the gap without."], "caution": "Some of these results are doubtful; see the notes after them.", "values": {"barrier_eV": 1.2, "path_crosses_the_crystal": "in the ab plane", "hops_calculated_in_DFT": [{"between": "two like interstitial sites", "length_Å": 4.26, "direction": "along a", "saddle_above_the_lowest_form_eV": 1.2}], "neighbours_of_the_moving_ion": {"at_the_limiting_saddle": "4 Te at 2.86 to 3.19 Å and 2 Bi at 3.67 to 4.18 Å", "nearest_other_atom_there": "Te at 3.80 Å", "nearest_Te_there_had_they_not_moved": "2.15 to 3.71 Å"}, "size_correction_in_the_barrier_eV": 0.05, "by_the_learned_potential_alone": {"barrier_eV": 1.09, "energies_along_the_limiting_hop_without_size_correction_eV": [0.0, 0.16, 0.69, 1.04, 0.97, 0.93, 0.97, 1.04, 0.69, 0.16, 0.0], "limiting_hop_bows_by_Å": 1.3}}, "structure": {"cell": {"a": 4.256, "c": 30.538}, "sites": [["Bi", "6c", 0, 0, 0.3901], ["Te", "6c", 0, 0, 0.2185], ["S", "3a", 0, 0, 0]], "relaxed_in": "r²SCAN+rVV10", "starting_structure": "a measured one from the Crystallography Open Database"}, "ground_state": {"method": "r²SCAN+rVV10", "program": "dft", "energy_above_hull_meV_per_atom": 0, "magnetic_order": "none"}, "notes_on_the_results": {"notes": ["The supercell has 80 atoms and repeats every 14.1 Å, with the crystal's lattice held. The interstitial is made by adding Bi³⁺, against a uniform background charge, so no polaron goes with it. A real interstitial may take a lower charge than that.", "As the potential relaxes it, without DFT, the interstitial is at (0.33, 0.67, 0.17), with 6 Te at 3.05 Å and 2 Bi at 3.66 Å.", "In the potential, and before any correction for the cell's size, the limiting hop has a resting place on the way, 0.11 eV below the saddle.", "On the potential's interstitial and saddle, r²SCAN+rVV10 found forces of 0.13 eV/Å (rms). Relaxing them in r²SCAN+rVV10 moved atoms by up to 0.29 Å. That took 1 step for the interstitial and 4 steps for the saddle.", "No barrier is given for all three directions, since the search in the learned potential found no path in all three directions among the hops of up to 6.3 Å that it screened. Longer hops, and paths by way of any but the lowest few resting places, weren't tried.", "To the potential this lattice is squeezed, with a mean pressure of 0.7 GPa, which can shift its own values.", "In the supercell the potential has 1.04 eV for the saddle that limits its own easiest path, and on the same structures, with no atom moved, a second potential, PET-OMat, has 0.95 eV.", "The remaining notes are on the crystal's structure and ground state.", "Learned potentials relaxed some other structures of this formula and put them higher, and DFT didn't calculate them, so one may still be lower."]}, "run_times": {"this_property": ["The learned potential PET-MAD, relaxations and nudged elastic bands for an interstitial's hops (81 atoms, at least 1 path, minima and saddles relaxed again with 321 atoms): 2.7 min on 16 vCPUs (AMD EPYC).", "The learned potential PET-MAD, finite-difference Hessian to precondition DFT's steps, 2 runs (81 atoms): 66 to 67 s each on 4 vCPUs (AMD EPYC).", "r²SCAN+rVV10 single point, 8 runs (81 atoms, 4 k-points, charged cell): 19 to 81 s each on 16 vCPUs, summing to 4.3 min.", "Together these used 2.0 vCPU-hours."]}}